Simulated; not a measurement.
{"formula": "IrCuZn2", "space_group": "P4/mmm", "property": "optical response and colour of a metal", "method": {"name": "r²SCAN", "program": "dft", "known_error": "In our tests on 21 metals, its reflectance near 633 nm missed the measured one by 4 percentage points in the median, but by 19 to 28 in copper, TiN and AuAl₂, and in an earlier test by 38 in VN."}, "notes": ["The spectrum is that of independent particles, without local fields or spin–orbit coupling. The free electrons' damping isn't calculated, but taken as 0.1 eV. The transitions between bands are smeared by 0.1 eV, and their lifetimes, which would smooth peaks and dips, are left out.", "A reflectance is a flat surface's at normal incidence, and the colour is that of its mirror reflection in daylight. They and ε are means over polarisations. The film is free-standing and has that mean ε, and the sunlight is AM1.5G. The sphere is far smaller than the wavelength, and a value for a range is a mean over photon energy.", "r²SCAN puts the filled d bands of Cu too high, so any transitions from them begin too low, in a true metal by some tenths of an eV.", "The lowest plasmon is taken as the first energy at which ε₁ rises through zero with an ε₂ under 2, or under 5 if that zero is sharp. The strongest peak of energy loss can lie far higher. Over 8 eV ε₁ often grazes zero, so the plasmon can be many eV wide, and another zero could have counted. Its energy hasn't been tested against measurement."], "values": {"unscreened_plasma_energy_of_free_electrons_eV": 5.55, "least_unscreened_plasma_energy_over_polarisations_eV": 5.03, "polarisation_of_plasmon_and_onset": "along c", "lowest_plasmon_eV": 15.41, "interband_onset_eV": null, "reflectance_percent": {"450 nm": 49, "550 nm": 47, "633 nm": 47, "650 nm": 48}, "permittivity_at_633_nm": {"ε1": -0.23, "ε2": 13}, "interband_ε2": {"0.5 eV": 52, "0.75 eV": 45, "1 eV": 36, "1.25 eV": 21, "1.5 eV": 15, "2 eV": 13, "3 eV": 14, "5 eV": 9.3}, "plasmonic_quality_−ε1/ε2_at_633_nm": 0.02, "colour_CIELAB": {"L*": 74, "a*": 0, "b*": -2, "C*": 2}, "sunlight_absorbed_by_an_opaque_piece_percent": 40, "daylight_through_a_10_nm_film_percent": 30, "width_of_hyperbolic_range_eV": 0.0, "absorption_of_a_small_sphere_in_water_um2_per_um3": {"400 to 700 nm": 17, "700 to 1350 nm": 6.5}, "mean_interband_ε2_from_800_to_2500_nm": 33}, "structure": {"cell": {"a": 3.824, "c": 3.563}, "sites": [["Ir", "1a", 0, 0, 0], ["Cu", "1c", 0.5, 0.5, 0], ["Zn", "2e", 0, 0.5, 0.5]], "relaxed_in": "r²SCAN", "starting_structure": "a calculated one from the Alexandria database"}, "ground_state": {"method": "r²SCAN", "program": "dft", "energy_above_hull_meV_per_atom": 0, "magnetic_order": "none"}, "notes_on_the_results": {"notes": ["The free electrons' plasma energy is 5.55 eV (5.0 across c and 6.5 along c). The plasmon is given for light polarised along c, where the crystal conducts best. That polarisation's ε₁ first rises through zero at 1.81 eV, but with an ε₂ of 9.5 that is too damped to count as a plasmon. The lowest zero that is sharp, or has little loss, is the plasmon at 15.41 eV.", "Up to 8 eV, the mean ε₂ of the transitions between bands has local peaks of 52 at 0.6 eV, 16 at 2.6 eV and 9.4 at 5.1 eV. For light polarised along c, the ε₂ of the transitions between bands is already over 1 at 0.3 eV, the lowest energy that is looked at, so no onset is given. A clear window, in which it stays under 1 just above the plasmon, is looked for only where the plasmon lies under 5 eV.", "At 633 nm, by axis, ε is −1.8 + 14i across c and 2.8 + 12i along c. Depending on the polarisation, it reflects 50% across c and 42% along c, a contrast of 8 points.", "The absorption of a small sphere of it in water has no strong, clear peak between 0.5 and 5 eV, but rises to 46 μm² per μm³ by 5 eV. The sphere's plasmon needs ε₁ near −3.5 and a small ε₂.", "From 3.78 eV to 4.60 eV, ε₁ is negative for one polarisation and positive for another, and that is the widest of several such stretches. But to count as hyperbolic it has to be larger in size than ε₂ in both, and no such range is 0.05 eV wide. Within that stretch it comes nearest at 4.47 eV, where ε is 0.65 + 8.2i across c and −0.60 + 7.3i along c."]}, "run_times": {"this_property": ["r²SCAN single point with independent-particle optics (4 atoms, 1,134 k-points, 23 empty bands, k·p interpolation between the k-points): 4.7 min on 4 vCPUs (AMD EPYC)."]}}